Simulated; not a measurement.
{"formula": "BaPt6B4", "space_group": "P-3m1", "property": "relaxed structure and formation energy", "method": {"name": "r²SCAN", "program": "our DFT code", "known_error": "On alloys and other crystals with few anions or none in our tests, it missed measured formation enthalpies by 0.05 eV per atom and volumes by 1.5% on average. Its competing phases and elements may have used any of our builds. Put on one zero, their energies agreed within 0.13 meV per atom in nine of ten, but about one magnetic run in fifty ended in another state."}, "notes": ["A learned potential took the relaxation's first steps, and DFT finished it. No distortion of lower symmetry was looked for, except any that an order of spins or orbitals brings, so the crystal may be unstable against one.", "The values with spin–orbit coupling rest on a further run, with no atom moved. All the others leave it out. In our tests on six compounds, our DFT code and VASP differed by 0.01 eV per atom on average in the coupling's effect on the formation energy.", "The hull is built from a list of measured and predicted phases of these elements, in the same method. Most of those were relaxed by a learned potential and then loosely by DFT, which in a few left the potential's cell as it was.", "In our tests the cohesive energies of 22 transition metals missed by 0.4 eV per atom on average, and a compound carries its elements' errors in proportion.", "The states at the Fermi level are averaged over about 0.1 eV.", "A label such as B1 counts that element's sites, in the structure's order.", "The formation energy is relative to bcc Ba, fcc Pt and α-rhombohedral B.", "Our list of phases has no other structure of this formula, so none was compared.", "The relaxed crystal is itself among the listed phases, one from the Materials Project."], "structure": {"cell": {"a": 6.221, "c": 5.257}, "sites": [["Ba", "1a", 0, 0, 0], ["Pt", "6i", 0.4815, 0.5185, 0.2515], ["B", "2d", "1/3", "2/3", 0.575], ["B", "2d", "1/3", "2/3", 0.923]], "relaxed_in": "r²SCAN", "before_relaxation": {"source": "a calculated one from the Materials Project", "space_group": "P-3m1", "cell": {"a": 6.239, "c": 5.25}, "sites": [["Ba", "1a", 0, 0, 0], ["Pt", "6i", 0.481, 0.519, 0.2515], ["B", "2d", "1/3", "2/3", 0.5763], ["B", "2d", "1/3", "2/3", 0.9219]]}}, "values": {"formation_energy_eV_per_atom": -0.501, "energy_above_hull_meV_per_atom": 4, "cohesive_energy_eV_per_atom": 6.04, "band_gap_eV": 0.0, "states_at_fermi_level_per_eV_per_atom": 0.28, "unenhanced_sommerfeld_coefficient_mJ_per_K2_per_mol_of_atoms": 0.66, "density_g_per_cm3": 12.73, "volume_Å3_per_atom": 16.02, "magnetic_order": "none", "formation_energy_with_spin_orbit_eV_per_atom": -0.472, "band_gap_with_spin_orbit_eV": 0.0, "states_at_fermi_level_with_spin_orbit_per_eV_per_atom": 0.31, "dimensions_of_bonding": 3, "is_polar": false, "nearest_neighbours_Å": {"B–B": 1.83, "Pt–B": 2.19, "Ba–Pt": 3.39}, "neighbours": {"Ba": "12 Pt at 3.39 Å", "Pt": "4 B at 2.19 to 2.35 Å, 4 Pt (1 at 2.64, 1 at 2.67 and 2 at 2.77 Å) and 2 Ba at 3.39 Å", "B1": "1 B at 1.83 Å and 6 Pt (3 at 2.19 and 3 at 2.33 Å)", "B2": "1 B at 1.83 Å and 6 Pt (3 at 2.20 and 3 at 2.35 Å)"}, "lowest_mixture_of_other_formulas": [{"formula": "Ba2Pt9B6", "space_group": "R-3c", "share_of_atoms": 0.736, "formation_energy_eV_per_atom": -0.575, "structure_is_by_analogy": true}, {"formula": "Pt2B", "space_group": "Pnnm", "share_of_atoms": 0.234, "formation_energy_eV_per_atom": -0.285, "structure_is_by_analogy": true}, {"formula": "BaB6", "space_group": "Pm-3m", "share_of_atoms": 0.03, "formation_energy_eV_per_atom": -0.503, "structure_is_from": "the Materials Project"}], "energy_above_that_mixture_meV_per_atom": 4}, "notes_on_the_results": {"notes": ["No lower state came from starting with parallel spins."]}, "run_times": {"relaxation_and_ground_state": ["Our DFT code, r²SCAN single point, 5 runs (11 atoms): from 9 s (243 k-points, light settings) to 18 s (640 k-points) on 4 vCPUs (AMD EPYC), summing to 74 s.", "Our DFT code, r²SCAN relaxation (11 atoms, 252 k-points, 6 steps): 9 s on 16 vCPUs (AMD EPYC).", "Our DFT code, r²SCAN single point with band energies (11 atoms, 384 k-points, bands at 165 k-points): 16 s on 16 vCPUs (AMD EPYC).", "Our DFT code, r²SCAN single point with density of states (11 atoms, 150 k-points, 1,200-point k-mesh for the density of states): 12 s on 16 vCPUs (AMD EPYC).", "Our DFT code, r²SCAN+SOC single point with density of states (11 atoms, 150 k-points, 1,200-point k-mesh for the density of states): 29 s on 16 vCPUs (AMD EPYC).", "Together these used 23 vCPU-minutes."]}}